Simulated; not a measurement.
{"material": "amorphous SiO₂/largely crystalline HfO₂ with an oxide layer of 50% V and 50% Y", "family": "dipole layers between amorphous silica and largely crystalline hafnia", "design": {"dopant": "V", "codopant": "Y", "share": 50}, "added_cations_1e14_per_cm2": {"V": 3.63, "Y": 3.63}, "method": "Learned potentials made this structure. NEP89 quenched the two films, and PET-MAD relaxed them, and then, with every mass set to 25 u, melted the middle of the stack at 5000 K, held it at 3200 K for 4.5 ps, cooled it to 1400 K in 9 ps and then to 100 K, and relaxed it. r²SCAN at 500 eV (PAW, Γ point, dipole correction) then relaxed it for up to 12 steps, towards 0.12 eV/Å. Atoms tagged 0 stayed where the potentials put them, and those tagged 2 moved as one body. The undoped stacks' and crystalline oxides' values were calculated beforehand in the DFT code, with the same PAW files. A threshold shift is the vacuum step of a blank, which is the same stack with a layer of HfO₂, less this stack's.", "check_against_measurements": "This method missed its check: for six elements, differences between mean shifts were 0.32 V off, where 0.25 was allowed and predicting no change gives 0.44. That supports a large change's direction, and not its size. The other quantities are unchecked. No measured shift was compared for V. Measured with Y alone, in other stacks: −0.14 V for 0.1 nm of its oxide, and −0.22 V for 0.7 nm (Zheng et al., IEEE Transactions on Electron Devices, 2022).", "limits": "There is no silicon channel, gate metal or fixed charge, and the layer was put at the interface by hand. The potentials have no explicit long-range electrostatics. PET-MAD's energies favour large dipoles more than r²SCAN's do, so it probably exaggerates differences between layers. The slab's free faces can set its gap. The melt's height is fixed by an assumed volume for each oxide, which the added thickness mostly repeats.", "note": "This is one small glass. Its step scatters from glass to glass by 0.6 to 1.2 V, depending on the layer, so only the mean of many is a prediction. A state's shares are as the DFT code divides it among the atoms, and another division would give other shares.", "zero_of_the_shifts": "The blank only adds HfO₂ to HfO₂, which should shift nothing, yet its vacuum step lies 0.26 ± 0.05 V from that of the stack with no layer, for an unknown cause. So the zero of these shifts is unsure by about that much, and those from the blank were mostly more negative than the measured ones. This layer's mean shift is negative from the blank and positive from the stack with no layer, so the calculation doesn't show which way it moves a threshold.", "threshold_shift_of_all_cells_V": {"mean": -0.261, "standard_error": 0.068, "cells": 127, "mean_from_the_stack_with_no_layer": 0.007}, "r2SCAN": {"vacuum_step_hafnia_less_silica_eV": -1.217, "slab_gap_eV": 2.584, "highest_filled_state_shares": {"O": 0.95, "Si": 0.0, "Hf": 0.04, "Y": 0.0, "V": 0.0}, "lowest_empty_state_shares": {"O": 0.27, "Si": 0.0, "Hf": 0.02, "Y": 0.01, "V": 0.71}, "threshold_shift_V": -0.678, "largest_force_left_eV_per_angstrom": 0.113, "dopants": {"V": {"effective_coordination_number": 3.97, "oxygen_bond_angstrom": 1.734, "share_of_its_oxygens_on_Si": 0.12, "share_of_its_oxygens_on_Hf": 0.65}, "Y": {"effective_coordination_number": 5.63, "oxygen_bond_angstrom": 2.285, "share_of_its_oxygens_on_Si": 0.38, "share_of_its_oxygens_on_Hf": 0.57}}, "Si_O_Si_bridges": 43, "oxygens_on_one_Si": 10, "O_O_bonds": 0}, "structure_from_the_learned_potentials": {"cell_angstrom": [10.5, 10.5, 30.0], "elements": "O O O O Si Si O Si Si Si Si O O Si O O O O Si O O O Si O O O Si Si O Si Si Si Si O O O O Si O O O Si O Si O O O O Si O O O O O O Si Si O Si O O O O O Si O O O O Si O O Hf O O O O O O O O O O O O O O Hf O Hf O Hf O O Hf O O O O O Hf Hf O Hf O O O O O Hf O Hf Hf Hf O Hf O Hf O Hf O O O O O O Hf Hf Hf O Hf O O O Hf Hf Hf O O O O Hf Hf O O O Y Y O V O V O O O O O O V O O O Y Y V O O O", "tags": "111001101011111101001001001001000101011101111011100000110100111010100101112111121122211222112212121121212222222112221212121211122212112121121112111111111111111111111111", "positions_angstrom": [[1.414, 3.306, 11.004], [1.403, 4.542, 13.618], [2.814, 6.716, 13.243], [1.158, 9.436, 7.467], [10.282, 9.322, 8.274], [6.933, 6.26, 12.516], [3.385, 0.326, 13.43], [3.871, 9.848, 6.782], [0.446, 2.474, 12.018], [7.702, 5.45, 6.733], [3.576, 0.337, 9.603], [4.196, 6.892, 11.005], [1.314, 5.847, 11.215], [1.03, 0.264, 17.05], [4.64, 8.559, 13.008], [9.662, 3.222, 12.603], [6.388, 6.367, 6.534], [1.201, 9.692, 14.487], [8.786, 3.986, 9.126], [4.925, 8.612, 6.612], [10.254, 4.573, 9.434], [4.45, 1.598, 9.103], [5.206, 7.167, 7.295], [7.085, 2.53, 12.91], [5.641, 7.363, 8.86], [8.546, 9.056, 5.694], [4.242, 7.025, 12.619], [4.771, 2.083, 7.59], [7.656, 3.997, 5.999], [1.216, 4.673, 10.111], [1.164, 9.407, 5.856], [3.706, 4.853, 8.19], [9.131, 0.048, 6.097], [4.846, 4.922, 9.361], [3.899, 6.18, 7.254], [8.076, 3.545, 10.541], [9.299, 10.493, 7.726], [8.133, 3.551, 12.186], [5.964, 0.167, 12.978], [5.424, 6.078, 13.189], [9.624, 7.906, 7.813], [0.799, 0.051, 10.661], [0.3, 7.023, 13.255], [6.671, 1.335, 13.933], [4.243, 10.237, 10.951], [0.422, 7.996, 5.448], [2.036, 0.735, 9.884], [6.711, 6.143, 10.899], [5.372, 6.308, 10.041], [3.931, 3.467, 7.358], [6.352, 2.299, 7.458], [4.395, 0.877, 6.547], [0.125, 0.099, 5.39], [2.744, 9.601, 5.597], [7.983, 0.502, 14.431], [1.777, 0.159, 13.34], [9.46, 7.758, 6.177], [1.405, 9.851, 11.985], [7.792, 2.586, 6.804], [8.871, 6.288, 5.957], [7.858, 4.99, 12.853], [5.74, 1.487, 15.237], [7.484, 7.66, 12.985], [8.246, 1.367, 5.814], [4.525, 10.098, 12.528], [8.867, 2.793, 8.015], [10.33, 1.251, 11.115], [2.251, 5.004, 8.889], [7.91, 5.144, 8.339], [1.453, 5.912, 12.836], [3.472, 9.816, 8.369], [0.005, 9.424, 9.849], [2.052, 6.128, 18.991], [0.538, 5.81, 20.306], [1.511, 9.491, 24.607], [3.317, 7.743, 18.961], [2.696, 2.546, 17.275], [3.941, 3.826, 15.563], [3.19, 6.083, 20.923], [6.754, 5.993, 24.61], [5.968, 0.719, 18.695], [0.647, 7.352, 15.946], [1.826, 7.741, 22.79], [9.569, 9.496, 24.558], [9.565, 6.0, 24.565], [0.529, 9.51, 20.604], [8.435, 2.436, 20.912], [5.606, 0.743, 24.179], [4.356, 4.25, 22.597], [8.198, 5.996, 23.088], [5.93, 8.018, 18.621], [4.722, 7.634, 20.471], [4.356, 0.743, 22.592], [7.081, 4.245, 22.794], [9.238, 7.921, 17.045], [7.08, 0.744, 22.794], [9.917, 3.895, 15.862], [4.312, 6.003, 24.555], [5.2, 3.275, 17.976], [0.78, 7.782, 18.765], [5.61, 4.245, 24.182], [4.72, 0.745, 20.547], [7.08, 7.745, 22.797], [4.59, 4.298, 20.556], [1.829, 0.743, 22.79], [9.608, 0.745, 22.604], [9.568, 2.494, 24.559], [6.755, 9.495, 24.61], [1.826, 4.247, 22.785], [2.944, 9.492, 23.074], [4.313, 9.496, 24.547], [9.875, 0.733, 20.499], [2.031, 2.466, 19.285], [0.363, 0.743, 24.185], [9.607, 4.247, 22.605], [5.605, 7.744, 24.183], [8.197, 4.264, 19.11], [0.364, 4.244, 24.186], [8.472, 9.583, 20.932], [0.361, 7.742, 24.188], [0.201, 3.778, 18.48], [1.51, 5.99, 24.608], [5.794, 9.477, 20.638], [1.51, 2.497, 24.601], [1.229, 1.713, 13.273], [3.228, 2.462, 20.978], [7.227, 2.496, 19.1], [2.946, 5.995, 23.077], [8.196, 9.495, 23.086], [4.313, 2.496, 24.546], [9.654, 4.27, 20.491], [6.754, 2.494, 24.606], [3.346, 0.774, 19.12], [3.254, 9.473, 20.936], [8.198, 2.494, 23.085], [9.89, 7.628, 20.475], [2.945, 2.496, 23.072], [5.757, 2.586, 20.564], [8.534, 0.809, 18.93], [9.608, 7.742, 22.604], [8.654, 6.038, 21.043], [2.096, 9.419, 19.262], [7.281, 9.572, 19.169], [4.355, 7.743, 22.594], [0.537, 1.438, 16.076], [7.291, 7.11, 16.252], [1.508, 3.482, 15.495], [4.456, 1.189, 17.026], [3.092, 4.278, 19.18], [3.947, 4.313, 17.118], [9.165, 8.492, 14.917], [0.278, 8.142, 14.571], [0.847, 0.749, 18.688], [4.901, 5.873, 17.154], [8.634, 8.011, 18.963], [0.487, 2.478, 20.634], [8.067, 2.784, 17.194], [9.336, 5.892, 17.387], [9.352, 4.198, 17.407], [2.313, 5.224, 17.089], [5.124, 8.517, 15.989], [5.692, 5.897, 20.394], [8.786, 0.874, 16.42], [6.958, 8.883, 14.602], [5.779, 7.362, 17.006], [7.71, 9.51, 17.024], [10.291, 9.715, 17.003], [2.473, 10.064, 17.112]]}, "structure_after_r2SCAN": {"cell_angstrom": [10.5, 10.5, 30.0], "elements": "O O O O Si Si O Si Si Si Si O O Si O O O O Si O O O Si O O O Si Si O Si Si Si Si O O O O Si O O O Si O Si O O O O Si O O O O O O Si Si O Si O O O O O Si O O O O Si O O Hf O O O O O O O O O O O O O O Hf O Hf O Hf O O Hf O O O O O Hf Hf O Hf O O O O O Hf O Hf Hf Hf O Hf O Hf O Hf O O O O O O Hf Hf Hf O Hf O O O Hf Hf Hf O O O O Hf Hf O O O Y Y O V O V O O O O O O V O O O Y Y V O O O", "tags": "111001101011111101001001001001000101011101111011100000110100111010100101112111121122211222112212121121212222222112221212121211122212112121121112111111111111111111111111", "positions_angstrom": [[1.413, 3.376, 10.989], [1.418, 4.711, 13.609], [2.896, 6.802, 13.232], [1.158, 9.436, 7.467], [10.282, 9.322, 8.274], [7.034, 6.361, 12.509], [3.493, 0.442, 13.292], [3.871, 9.848, 6.782], [0.452, 2.508, 11.968], [7.702, 5.45, 6.733], [3.606, 0.326, 9.603], [4.241, 6.887, 11.025], [1.31, 5.936, 11.187], [1.194, 0.719, 17.036], [4.745, 8.627, 12.981], [9.674, 3.229, 12.598], [6.388, 6.367, 6.534], [1.404, 9.907, 14.537], [8.786, 3.986, 9.126], [4.925, 8.612, 6.612], [10.244, 4.604, 9.428], [4.45, 1.598, 9.103], [5.206, 7.167, 7.295], [7.048, 2.686, 12.829], [5.641, 7.363, 8.86], [8.546, 9.056, 5.694], [4.337, 7.087, 12.628], [4.771, 2.083, 7.59], [7.656, 3.997, 5.999], [1.204, 4.734, 10.106], [1.164, 9.407, 5.856], [3.706, 4.853, 8.19], [9.131, 0.048, 6.097], [4.856, 4.93, 9.36], [3.899, 6.18, 7.254], [8.084, 3.576, 10.531], [9.299, 10.493, 7.726], [8.174, 3.643, 12.164], [6.058, 0.258, 12.958], [5.54, 6.18, 13.215], [9.624, 7.906, 7.813], [0.809, 0.06, 10.668], [0.417, 7.229, 13.251], [6.691, 1.509, 13.874], [4.362, 10.213, 10.894], [0.422, 7.996, 5.448], [2.083, 0.728, 9.936], [6.746, 6.195, 10.903], [5.402, 6.311, 10.045], [3.931, 3.467, 7.358], [6.352, 2.299, 7.458], [4.395, 0.877, 6.547], [0.125, 0.099, 5.39], [2.744, 9.601, 5.597], [8.031, 0.76, 14.41], [1.889, 0.288, 13.283], [9.46, 7.758, 6.177], [1.394, 9.887, 12.019], [7.792, 2.586, 6.804], [8.871, 6.288, 5.957], [7.98, 5.097, 12.821], [5.739, 1.737, 15.139], [7.612, 7.758, 12.97], [8.246, 1.367, 5.814], [4.639, 10.152, 12.474], [8.867, 2.793, 8.015], [10.34, 1.284, 11.062], [2.251, 5.004, 8.889], [7.91, 5.144, 8.339], [1.503, 6.059, 12.801], [3.472, 9.816, 8.369], [0.03, 9.43, 9.847], [2.337, 6.612, 18.937], [0.804, 6.228, 20.201], [1.834, 9.978, 24.576], [3.583, 8.242, 18.917], [2.903, 3.012, 17.25], [4.078, 4.308, 15.498], [3.463, 6.565, 20.879], [7.076, 6.48, 24.578], [6.191, 1.153, 18.668], [0.784, 7.661, 15.948], [2.148, 8.228, 22.759], [9.891, 9.983, 24.526], [9.888, 6.487, 24.533], [0.815, 9.995, 20.585], [8.711, 2.887, 20.871], [5.928, 1.23, 24.147], [4.678, 4.737, 22.566], [8.52, 6.483, 23.056], [6.164, 8.467, 18.598], [4.986, 8.117, 20.439], [4.678, 1.23, 22.561], [7.404, 4.732, 22.763], [9.448, 8.336, 17.044], [7.403, 1.231, 22.762], [9.999, 4.413, 15.804], [4.634, 6.49, 24.524], [5.396, 3.657, 17.851], [1.046, 8.255, 18.753], [5.932, 4.732, 24.15], [4.982, 1.214, 20.507], [7.402, 8.232, 22.765], [4.859, 4.786, 20.53], [2.151, 1.23, 22.759], [9.93, 1.232, 22.572], [9.89, 2.981, 24.527], [7.077, 9.982, 24.578], [2.149, 4.734, 22.753], [3.266, 9.979, 23.042], [4.635, 9.983, 24.516], [10.13, 1.205, 20.454], [2.284, 2.939, 19.273], [0.686, 1.23, 24.154], [9.93, 4.734, 22.574], [5.928, 8.231, 24.151], [8.395, 4.7, 19.089], [0.686, 4.73, 24.154], [8.759, 10.067, 20.902], [0.684, 8.229, 24.157], [0.372, 4.149, 18.367], [1.832, 6.476, 24.577], [6.075, 9.947, 20.624], [1.833, 2.984, 24.57], [1.306, 1.797, 13.169], [3.508, 2.951, 20.951], [7.482, 2.914, 19.055], [3.269, 6.481, 23.045], [8.518, 9.982, 23.055], [4.636, 2.982, 24.515], [9.894, 4.738, 20.444], [7.077, 2.981, 24.574], [3.567, 1.254, 19.112], [3.544, 9.957, 20.899], [8.52, 2.981, 23.053], [10.18, 8.091, 20.436], [3.267, 2.983, 23.04], [6.01, 3.074, 20.491], [8.774, 1.244, 18.88], [9.931, 8.228, 22.572], [8.951, 6.515, 21.002], [2.35, 9.896, 19.236], [7.534, 10.022, 19.144], [4.678, 8.23, 22.563], [0.684, 1.885, 16.054], [7.515, 7.46, 16.274], [1.613, 3.976, 15.615], [4.621, 1.596, 17.01], [3.36, 4.737, 19.137], [4.15, 4.712, 17.071], [9.354, 8.851, 14.888], [0.439, 8.39, 14.532], [1.06, 1.229, 18.666], [5.114, 6.266, 17.215], [8.893, 8.478, 18.961], [0.753, 2.974, 20.603], [8.239, 3.19, 17.144], [9.561, 6.34, 17.477], [9.502, 4.641, 17.382], [2.5, 5.679, 17.085], [5.33, 8.805, 15.925], [5.958, 6.383, 20.374], [8.936, 1.264, 16.342], [7.14, 9.093, 14.531], [6.0, 7.737, 17.019], [7.904, 9.902, 17.004], [10.483, 10.146, 16.998], [2.663, 10.564, 17.095]]}, "run_times": ["melt and quench of 2 cells with the learned potential PET-MAD, 64 runs (168 atoms): 2,280 to 5,525 s each on 4 vCPUs (AMD EPYC, Intel Xeon).", "r²SCAN relaxation, 128 runs (168 atoms): 89 to 735 s each on 16 vCPUs (AMD EPYC, Intel Xeon).", "HSE06 single point, 4 runs (168 atoms): 454 to 712 s each on 16 vCPUs (AMD EPYC)."]}